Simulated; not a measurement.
{"material": "amorphous SiO₂/largely crystalline HfO₂ with an oxide layer of 75% Ra and 25% Dy", "family": "dipole layers between amorphous silica and largely crystalline hafnia", "design": {"dopant": "Ra", "codopant": "Dy", "share": 25}, "added_cations_1e14_per_cm2": {"Dy": 1.81, "Ra": 5.44}, "method": "Learned potentials made this structure. NEP89 quenched the two films, and PET-MAD relaxed them, and then, with every mass set to 25 u, melted the middle of the stack at 5000 K, held it at 3200 K for 4.5 ps, cooled it to 1400 K in 9 ps and then to 100 K, and relaxed it. r²SCAN in our DFT code at 500 eV (PAW, Γ point, dipole correction) then relaxed it for up to 12 steps, towards 0.12 eV/Å. Atoms tagged 0 stayed where the potentials put them, and those tagged 2 moved as one body. The undoped stacks' and crystalline oxides' values were calculated beforehand in our DFT code, with the same PAW files. A threshold shift is the vacuum step of a blank, which is the same stack with a layer of HfO₂, less this stack's. The learned potential is poor for open 4f shells, so it melted Y in place of Dy, and only the DFT relaxation tells the two apart. There Dy is trivalent, with its 4f electrons held in the core, so their levels are left out of the gap.", "check_against_measurements": "This method missed its check: for six elements, differences between mean shifts were 0.32 V off, where 0.25 was allowed and predicting no change gives 0.44. That supports a large change's direction, and not its size. The other quantities are unchecked. Measured with Dy alone, in other stacks: about −0.25 V from a 1 nm cap, of which an unknown share reached the interface (Van Elshocht et al., Journal of Vacuum Science and Technology B 27, 209, 2009). No measured shift was compared for Ra.", "limits": "There is no silicon channel, gate metal or fixed charge, and the layer was put at the interface by hand. The potentials have no explicit long-range electrostatics. PET-MAD's energies favour large dipoles more than r²SCAN's do, so it probably exaggerates differences between layers. The slab's free faces can set its gap. The melt's height is fixed by an assumed volume for each oxide, which the added thickness mostly repeats.", "note": "This is one small glass. Its step scatters from glass to glass by 0.6 to 1.2 V, depending on the layer, so only the mean of many is a prediction. A state's shares are as our DFT code divides it among the atoms, and another division would give other shares.", "caution": "Some of these results are doubtful; see the notes after them.", "zero_of_the_shifts": "The blank only adds HfO₂ to HfO₂, which should shift nothing, yet its vacuum step lies 0.26 ± 0.05 V from that of the stack with no layer, for an unknown cause. So the zero of these shifts is unsure by about that much, and those from the blank were mostly more negative than the measured ones.", "threshold_shift_of_all_cells_V": {"mean": -1.025, "standard_error": 0.08, "cells": 124, "mean_from_the_stack_with_no_layer": -0.768}, "r2SCAN": {"vacuum_step_hafnia_less_silica_eV": -1.126, "slab_gap_eV": 3.946, "highest_filled_state_shares": {"O": 0.95, "Si": 0.0, "Hf": 0.05, "Ra": 0.0, "Dy": 0.0}, "lowest_empty_state_shares": {"O": 0.48, "Si": 0.0, "Hf": 0.52, "Ra": 0.0, "Dy": 0.0}, "threshold_shift_V": -0.164, "largest_force_left_eV_per_angstrom": 0.048, "dopants": {"Dy": {"effective_coordination_number": 5.86, "oxygen_bond_angstrom": 2.322, "share_of_its_oxygens_on_Si": 0.58, "share_of_its_oxygens_on_Hf": 0.58}, "Ra": {"effective_coordination_number": 6.24, "oxygen_bond_angstrom": 2.822, "share_of_its_oxygens_on_Si": 0.35, "share_of_its_oxygens_on_Hf": 0.82}}, "Si_O_Si_bridges": 40, "oxygens_on_one_Si": 16, "O_O_bonds": 0}, "structure_from_the_learned_potentials": {"cell_angstrom": [10.5, 10.5, 30.0], "elements": "O Si O Si O O O Si Si Si Si O O O O O O O Si O O O O O O O O Si Si O O O Si Si Si Si O O O O O Si O Si Si O O Si O O O Si Si Si O O Si O O O O O O O O O O Si Si O O Si O O O Hf Hf O O O O Hf Hf O O Hf O O O Hf Hf O Hf O O O O O O Hf Hf Hf O Hf Hf O O O O O O O O O Hf Hf Hf O O O O Hf Hf O O O Hf O O Hf O Hf Hf O Hf O O O O Hf O O O O O O O O O O O Ra Dy Dy Ra O Ra Ra Ra O Ra", "tags": "00011100100010000111001100100010110000110000111000011111110011111011111012211122112222122111112111222211121111111112222122222211112121212212222211111111111111111", "positions_angstrom": [[5.39, 8.342, 5.898], [2.246, 3.444, 5.982], [2.34, 6.485, 7.966], [0.446, 8.309, 11.336], [9.082, 5.088, 10.801], [6.211, 8.541, 14.77], [1.194, 2.421, 5.265], [0.856, 8.887, 6.481], [7.852, 4.243, 10.118], [4.861, 2.137, 6.597], [2.404, 6.354, 6.337], [0.125, 1.775, 7.59], [9.812, 9.166, 10.494], [1.341, 10.381, 6.043], [5.27, 7.155, 8.214], [6.27, 3.005, 6.609], [5.158, 4.375, 8.457], [3.592, 3.534, 10.411], [2.143, 3.074, 11.084], [4.502, 7.117, 12.599], [3.773, 2.955, 5.69], [7.704, 4.504, 8.493], [5.516, 0.626, 14.961], [10.036, 4.995, 13.617], [3.962, 6.274, 5.969], [1.108, 8.76, 8.078], [1.843, 8.184, 10.439], [6.443, 4.4, 7.462], [5.823, 9.786, 6.512], [7.312, 9.922, 5.923], [3.444, 1.397, 20.051], [1.628, 7.661, 5.742], [5.347, 8.309, 12.006], [7.131, 1.641, 10.889], [0.986, 2.712, 8.57], [5.941, 8.342, 9.07], [6.418, 5.698, 6.47], [5.719, 9.681, 8.141], [0.838, 8.747, 12.879], [8.547, 7.411, 14.299], [4.353, 1.982, 8.148], [0.433, 1.247, 6.086], [5.031, 0.62, 6.039], [8.786, 10.09, 6.476], [7.554, 8.612, 13.797], [5.146, 8.518, 10.444], [6.985, 8.001, 12.372], [1.553, 7.498, 8.98], [9.752, 8.802, 6.213], [9.444, 0.815, 5.624], [1.853, 4.984, 5.647], [9.796, 3.611, 14.497], [0.144, 5.145, 10.276], [5.036, 9.695, 14.45], [2.378, 2.365, 12.495], [1.322, 4.512, 11.272], [9.063, 7.347, 15.956], [5.736, 2.176, 10.233], [0.121, 3.906, 9.217], [8.699, 10.322, 8.091], [7.552, 8.281, 9.358], [6.726, 4.67, 11.224], [8.245, 2.671, 10.334], [0.338, 6.472, 9.362], [1.579, 2.036, 9.936], [2.088, 3.343, 7.581], [9.761, 2.086, 13.759], [8.498, 9.614, 9.572], [4.69, 3.045, 9.315], [7.622, 0.153, 10.484], [8.23, 10.044, 13.777], [5.295, 6.881, 6.612], [6.316, 2.813, 18.358], [7.781, 0.59, 24.731], [7.453, 9.34, 22.918], [2.032, 5.863, 20.371], [7.897, 1.481, 14.282], [1.221, 5.903, 18.645], [10.222, 0.595, 24.68], [4.924, 9.347, 22.722], [0.774, 0.756, 21.07], [4.416, 6.813, 14.643], [1.09, 4.09, 23.207], [2.53, 4.089, 24.733], [4.971, 7.595, 24.68], [8.926, 5.84, 24.307], [3.682, 1.006, 17.332], [7.781, 4.09, 24.735], [2.203, 2.34, 22.919], [7.186, 2.428, 20.089], [3.631, 2.9, 21.12], [6.908, 1.779, 12.504], [2.035, 0.856, 18.485], [5.877, 3.884, 21.056], [2.531, 0.589, 24.733], [8.123, 3.697, 14.572], [6.395, 0.9, 21.071], [6.74, 10.498, 18.091], [7.453, 2.342, 22.919], [3.675, 5.84, 24.308], [3.676, 9.339, 24.306], [6.34, 4.092, 23.208], [6.363, 7.372, 21.061], [5.26, 5.824, 20.38], [8.804, 10.497, 17.782], [2.203, 9.34, 22.918], [0.937, 7.493, 21.07], [1.977, 9.535, 19.372], [9.418, 9.114, 19.321], [7.957, 1.255, 16.242], [8.887, 8.802, 16.592], [3.632, 7.006, 20.046], [10.497, 6.795, 11.794], [2.536, 6.116, 14.258], [10.354, 2.53, 20.443], [1.09, 0.59, 23.207], [8.927, 2.341, 24.308], [10.222, 4.096, 24.677], [10.176, 2.347, 22.723], [3.597, 4.479, 19.931], [7.781, 7.59, 24.732], [1.091, 7.59, 23.205], [8.926, 9.34, 24.307], [2.53, 7.589, 24.731], [10.175, 9.35, 22.721], [10.174, 5.849, 22.721], [0.358, 9.353, 20.568], [0.162, 7.114, 15.582], [1.384, 3.951, 21.135], [5.725, 1.444, 16.976], [2.203, 5.839, 22.918], [0.749, 6.654, 13.702], [6.34, 7.59, 23.207], [8.937, 1.399, 19.39], [6.34, 0.59, 23.206], [1.105, 2.566, 18.879], [7.453, 5.84, 22.921], [10.222, 7.595, 24.677], [8.749, 3.717, 20.502], [3.676, 2.339, 24.309], [4.925, 2.346, 22.724], [4.971, 4.094, 24.679], [4.972, 0.592, 24.679], [4.924, 5.849, 22.723], [4.99, 9.718, 12.803], [6.304, 5.743, 18.764], [3.766, 8.881, 15.043], [0.38, 3.519, 15.634], [8.315, 6.139, 16.66], [6.043, 5.637, 14.339], [5.396, 3.122, 15.88], [4.783, 3.34, 13.166], [6.358, 4.936, 16.679], [7.832, 5.522, 12.951], [5.064, 9.468, 19.99], [4.358, 6.068, 16.477], [1.344, 0.535, 14.177], [2.072, 7.973, 17.283], [8.684, 6.4, 19.827], [0.463, 0.258, 17.348], [2.43, 4.081, 17.036]]}, "structure_after_r2SCAN": {"cell_angstrom": [10.5, 10.5, 30.0], "elements": "O Si O Si O O O Si Si Si Si O O O O O O O Si O O O O O O O O Si Si O O O Si Si Si Si O O O O O Si O Si Si O O Si O O O Si Si Si O O Si O O O O O O O O O O Si Si O O Si O O O Hf Hf O O O O Hf Hf O O Hf O O O Hf Hf O Hf O O O O O O Hf Hf Hf O Hf Hf O O O O O O O O O Hf Hf Hf O O O O Hf Hf O O O Hf O O Hf O Hf Hf O Hf O O O O Hf O O O O O O O O O O O Ra Dy Dy Ra O Ra Ra Ra O Ra", "tags": "00011100100010000111001100100010110000110000111000011111110011111011111012211122112222122111112111222211121111111112222122222211112121212212222211111111111111111", "positions_angstrom": [[5.39, 8.342, 5.898], [2.246, 3.444, 5.982], [2.34, 6.485, 7.966], [0.473, 8.29, 11.32], [9.105, 5.082, 10.793], [6.316, 8.622, 14.665], [1.194, 2.421, 5.265], [0.856, 8.887, 6.481], [7.882, 4.236, 10.111], [4.861, 2.137, 6.597], [2.404, 6.354, 6.337], [0.125, 1.775, 7.59], [9.818, 9.126, 10.469], [1.341, 10.381, 6.043], [5.27, 7.155, 8.214], [6.27, 3.005, 6.609], [5.158, 4.375, 8.457], [3.607, 3.53, 10.39], [2.165, 3.064, 11.076], [4.536, 7.16, 12.549], [3.773, 2.955, 5.69], [7.704, 4.504, 8.493], [5.658, 0.718, 14.818], [10.122, 5.038, 13.596], [3.962, 6.274, 5.969], [1.108, 8.76, 8.078], [1.869, 8.179, 10.42], [6.443, 4.4, 7.462], [5.823, 9.786, 6.512], [7.312, 9.922, 5.923], [3.473, 1.616, 19.788], [1.628, 7.661, 5.742], [5.392, 8.342, 11.958], [7.151, 1.64, 10.83], [0.986, 2.712, 8.57], [5.941, 8.342, 9.07], [6.418, 5.698, 6.47], [5.719, 9.681, 8.141], [0.861, 8.719, 12.854], [8.633, 7.46, 14.167], [4.353, 1.982, 8.148], [0.433, 1.247, 6.086], [5.031, 0.62, 6.039], [8.786, 10.09, 6.476], [7.646, 8.663, 13.671], [5.126, 8.549, 10.409], [7.034, 8.041, 12.27], [1.553, 7.498, 8.98], [9.752, 8.802, 6.213], [9.444, 0.815, 5.624], [1.853, 4.984, 5.647], [9.864, 3.596, 14.366], [0.171, 5.168, 10.288], [5.148, 9.783, 14.35], [2.428, 2.404, 12.495], [1.359, 4.51, 11.243], [9.134, 7.45, 15.829], [5.768, 2.18, 10.174], [0.121, 3.906, 9.217], [8.699, 10.322, 8.091], [7.552, 8.266, 9.338], [6.763, 4.668, 11.214], [8.276, 2.66, 10.283], [0.33, 6.472, 9.317], [1.594, 2.033, 9.923], [2.088, 3.343, 7.581], [9.772, 2.135, 13.533], [8.506, 9.594, 9.565], [4.697, 3.044, 9.306], [7.63, 0.139, 10.461], [8.332, 10.088, 13.628], [5.295, 6.881, 6.612], [6.402, 2.962, 18.126], [7.795, 0.776, 24.486], [7.467, 9.526, 22.672], [2.068, 6.036, 20.138], [7.947, 1.509, 14.125], [1.186, 6.052, 18.474], [10.236, 0.781, 24.435], [4.938, 9.533, 22.476], [0.798, 0.937, 20.831], [4.537, 6.92, 14.597], [1.104, 4.276, 22.961], [2.544, 4.275, 24.487], [4.985, 7.781, 24.434], [8.94, 6.027, 24.061], [3.662, 1.157, 17.069], [7.795, 4.276, 24.49], [2.217, 2.526, 22.673], [7.228, 2.6, 19.884], [3.648, 3.093, 20.876], [6.898, 1.798, 12.42], [2.023, 1.023, 18.224], [5.897, 4.059, 20.823], [2.545, 0.776, 24.487], [8.18, 3.74, 14.454], [6.418, 1.088, 20.85], [6.734, 10.618, 17.886], [7.467, 2.528, 22.674], [3.689, 6.026, 24.062], [3.69, 9.525, 24.061], [6.354, 4.278, 22.962], [6.362, 7.552, 20.835], [5.299, 6.012, 20.125], [8.779, 10.611, 17.598], [2.217, 9.526, 22.673], [0.985, 7.678, 20.846], [2.009, 9.726, 19.144], [9.453, 9.275, 19.118], [7.991, 1.393, 16.085], [8.85, 8.909, 16.411], [3.655, 7.175, 19.701], [10.583, 6.744, 11.725], [2.631, 6.183, 14.288], [10.385, 2.7, 20.183], [1.104, 0.777, 22.962], [8.941, 2.527, 24.063], [10.236, 4.282, 24.431], [10.19, 2.534, 22.477], [3.626, 4.66, 19.684], [7.795, 7.776, 24.486], [1.105, 7.777, 22.959], [8.94, 9.526, 24.062], [2.544, 7.775, 24.485], [10.189, 9.536, 22.475], [10.188, 6.035, 22.476], [0.402, 9.524, 20.332], [0.243, 7.251, 15.504], [1.436, 4.109, 20.894], [5.717, 1.587, 16.792], [2.217, 6.025, 22.672], [0.845, 6.685, 13.67], [6.354, 7.777, 22.961], [8.953, 1.543, 19.181], [6.354, 0.776, 22.96], [1.102, 2.733, 18.61], [7.467, 6.026, 22.675], [10.236, 7.782, 24.432], [8.792, 3.886, 20.261], [3.69, 2.526, 24.063], [4.939, 2.532, 22.478], [4.985, 4.281, 24.434], [4.986, 0.778, 24.433], [4.938, 6.035, 22.477], [5.074, 9.77, 12.714], [6.402, 5.838, 18.576], [3.883, 8.996, 14.977], [0.48, 3.365, 15.456], [8.424, 6.22, 16.533], [6.144, 5.733, 14.276], [5.304, 3.263, 15.742], [4.852, 3.474, 13.034], [6.452, 4.999, 16.551], [7.915, 5.539, 12.934], [4.998, 9.658, 19.77], [4.511, 6.221, 16.422], [1.332, 0.649, 14.258], [2.277, 8.065, 17.145], [8.785, 6.536, 19.52], [0.485, 0.376, 17.087], [2.53, 4.252, 16.784]]}, "notes_on_the_results": {"known_limit": "Where our DFT code holds a lanthanide's 4f shell in the core, it uses pslibrary's PAW files with an added f projector. That projector was set by agreement with VASP, so a repeat in VASP isn't wholly independent. "}, "run_times": ["melt and quench of 2 cells with the learned potential PET-MAD, 64 runs (161 atoms): 2,037 to 5,938 s each on 4 vCPUs (AMD EPYC, Intel Xeon).", "r²SCAN relaxation in our DFT code, 127 runs (161 atoms): 320 to 2,757 s each on 16 vCPUs (AMD EPYC, Intel Xeon).", "HSE06 single point in our DFT code, 4 runs (161 atoms): 553 to 1,303 s each on 16 vCPUs (AMD EPYC, Intel Xeon)."]}